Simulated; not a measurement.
{"formula": "VCrFeGe", "space_group": "F-43m", "property": "relaxed structure and formation energy", "method": {"name": "r²SCAN", "program": "dft", "known_error": "On magnetic metals in our tests, it missed measured formation enthalpies by 0.08 eV per atom and volumes by 2% on average. Its competing phases and elements may have used any of our builds. Put on one zero, their energies agreed within 0.13 meV per atom in nine of ten, but about one magnetic run in fifty ended in another state."}, "notes": ["A learned potential took the relaxation's first steps, and DFT finished it. No distortion of lower symmetry was looked for, except any that an order of spins or orbitals brings, so the crystal may be unstable against one.", "The hull is built from a list of measured and predicted phases of these elements, in the same method. Most of those were relaxed by a learned potential and then loosely by DFT, which in a few left the potential's cell as it was.", "In our tests the cohesive energies of 22 transition metals missed by 0.4 eV per atom on average, and a compound carries its elements' errors in proportion.", "The states at the Fermi level are averaged over about 0.1 eV.", "Our list of phases has no other structure of this formula, so none was compared.", "r²SCAN puts the magnetic metals Cr, Fe and Co too low in energy beside many of their compounds, so one that has been made can seem unstable, most of all where that element is among its competing phases. In our tests, the formation energies of CoSb, Co₂P, Zr₂Co, HfCo₂, FeGe, FeSi and Cr₃Si lay about 0.1 to 0.2 eV per atom above measured ones, but those of Pt's alloys with Cr or Fe (CrPt₃, FePt, FePt₃ and Fe₃Pt) lay about as far below.", "r²SCAN can give a metal moments that are too large, or that the real one lacks, and can choose the wrong order."], "structure": {"cell": {"a": 5.764}, "sites": [["V", "4a", 0, 0, 0], ["Cr", "4c", 0.25, 0.25, 0.25], ["Fe", "4d", 0.75, 0.75, 0.75], ["Ge", "4b", 0.5, 0.5, 0.5]], "relaxed_in": "r²SCAN", "before_relaxation": {"source": "a calculated one from the Open Quantum Materials Database", "space_group": "F-43m", "cell": {"a": 5.779}, "sites": [["V", "4a", 0, 0, 0], ["Cr", "4c", 0.25, 0.25, 0.25], ["Fe", "4d", 0.75, 0.75, 0.75], ["Ge", "4b", 0.5, 0.5, 0.5]]}}, "values": {"formation_energy_eV_per_atom": -0.05, "energy_above_hull_meV_per_atom": 146, "cohesive_energy_eV_per_atom": 4.23, "band_gap_eV": 0.0, "states_at_fermi_level_per_eV_per_atom": 0.5, "unenhanced_sommerfeld_coefficient_mJ_per_K2_per_mol_of_atoms": 1.19, "density_g_per_cm3": 8.03, "volume_Å3_per_atom": 11.97, "magnetic_order": "ferrimagnetic", "kind_of_order_is_decided_in_this_method": true, "net_moment_μB_per_formula_unit": 1.0, "dimensions_of_bonding": 3, "is_polar": false, "nearest_neighbours_Å": {"Cr–Ge": 2.5, "V–Cr": 2.5, "V–Fe": 2.5}, "neighbours": {"V": "4 Cr at 2.50 Å, 4 Fe at 2.50 Å and 6 Ge at 2.88 Å", "Cr": "4 V at 2.50 Å, 4 Ge at 2.50 Å and 6 Fe at 2.88 Å", "Fe": "4 V at 2.50 Å, 4 Ge at 2.50 Å and 6 Cr at 2.88 Å", "Ge": "4 Cr at 2.50 Å, 4 Fe at 2.50 Å and 6 V at 2.88 Å"}, "lowest_mixture_of_other_formulas": [{"formula": "Fe3Ge", "space_group": "Pm-3m", "share_of_atoms": 0.333, "formation_energy_eV_per_atom": -0.075, "structure_is_from": "the Materials Project"}, {"formula": "V5Ge3", "space_group": "I4/mcm", "share_of_atoms": 0.333, "formation_energy_eV_per_atom": -0.422, "structure_is_from": "the Materials Project"}, {"formula": "VCr2Ge", "space_group": "Fm-3m", "share_of_atoms": 0.167, "formation_energy_eV_per_atom": -0.179, "structure_is_by_analogy": true}, {"formula": "Cr", "share_of_atoms": 0.167}], "energy_above_that_mixture_meV_per_atom": 146}, "notes_on_the_results": {"notes": ["The formation energy is relative to bcc V, antiferromagnetic bcc Cr, ferromagnetic bcc Fe and diamond Ge."]}, "run_times": {"relaxation_and_ground_state": ["The learned potential PET-OMat, first guess at the structure, which DFT may not use (4 atoms): 10 s on 4 vCPUs (AMD EPYC).", "r²SCAN single point, 3 runs (4 atoms, spin-polarised): from 9 s (9×9×9 k-mesh, light settings) to 31 s (6×6×6 k-mesh) on 4 vCPUs, summing to 67 s.", "r²SCAN relaxation, 2 runs (4 atoms, 9×9×9 k-mesh, spin-polarised): 10 s (5 steps) and 15 s (6 steps) on 4 vCPUs (Intel Xeon).", "r²SCAN relaxation, 3 runs (spin-polarised): from 11 s (4 atoms, 16×16×16 k-mesh, 4 steps) to 20 s (8 atoms, 392 k-points, 6 steps) on 16 vCPUs, summing to 48 s.", "r²SCAN single point, 15 runs (light settings): from 5 s (4 atoms, 1,024 k-points) to 43 s (8 atoms, 512 k-points, spin-polarised) on 4 vCPUs, summing to 3.6 min.", "r²SCAN single point with band energies, 2 runs (4 atoms, 16×16×16 k-mesh, spin-polarised): 15 s (bands at 5 k-points) and 25 s (bands at 145 k-points) on 4 vCPUs.", "Together these used 37 vCPU-minutes."]}}